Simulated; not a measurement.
{"formula": "FeCu5Au6", "space_group": "Immm", "property": "magnetic ground state among collinear orders", "method": {"name": "r²SCAN", "program": "dft", "known_error": "On metals of V to Ni other than oxides and halides in our tests, it told rightly whether a magnet has a net moment or is an antiferromagnet in 82 of 96, made strong magnets' net moments 14% too large on average, and gave moments to 13 of 22 that have no magnetic order. Its competing phases and elements may have used any of our builds. Put on one zero, their energies agreed within 0.13 meV per atom in nine of ten, but about one magnetic run in fifty ended in another state."}, "notes": ["The moments are spins alone, and a site's is that within a sphere whose radius is about 0.4 of its atom's shortest bond.", "A label such as Au1 counts that element's sites, in the structure's order.", "The values with spin–orbit coupling rest on a further run, with no atom moved and the spins started along c. All the others leave it out.", "r²SCAN puts the magnetic metals Cr, Fe and Co too low in energy beside many of their compounds, so one that has been made can seem unstable, most of all where that element is among its competing phases.", "Plain r²SCAN's moments in the antiferromagnetic metals that we tested were about right where the measured ones are large, but 1 to 2 μB too high where those are about 2 μB or less. Plain r²SCAN also gives moments, small or large, to many metals that have no magnetic order."], "caution": "Some of these results are doubtful; see the notes after them.", "values": {"magnetic_order": "antiferromagnetic", "kind_of_order_is_decided_in_this_method": true, "net_moment_μB_per_formula_unit": 0.0, "site_moments_μB": {"Fe": [3.26, -3.26], "Au1": [0.03, -0.03]}, "with_spin_orbit": {"sizes_of_spin_moments_μB": {"Fe": 3.26}}, "without_it_on_the_same_k_points": {"sizes_of_spin_moments_μB": {"Fe": 3.26}}, "list_of_orders": [{"order": "the ground state's order (spins opposed in none of the Fe–Fe pairs at 4.45 Å, all at 5.90 Å and half at 7.64 Å)", "energy_meV_per_magnetic_atom": -32}, {"order": "spins opposed in none of the Fe–Fe pairs at 4.45 Å, none at 5.90 Å and all at 7.64 Å", "energy_meV_per_magnetic_atom": -6.6}, {"order": "spins opposed in all of the Fe–Fe pairs at 4.45 Å, all at 5.90 Å and half at 7.64 Å", "energy_meV_per_magnetic_atom": -0.5}, {"order": "parallel spins", "energy_meV_per_magnetic_atom": 0}]}, "structure": {"cell": {"a": 4.454, "b": 5.901, "c": 13.381}, "sites": [["Fe", "2a", 0, 0, 0], ["Cu", "2d", 0.5, 0, 0.5], ["Cu", "4i", 0, 0, 0.3331], ["Cu", "4j", 0.5, 0, 0.1651], ["Au", "4h", 0, 0.2485, 0.5], ["Au", "8l", 0, 0.2509, 0.1676]], "relaxed_in": "r²SCAN", "starting_structure": "a calculated one from the Alexandria database"}, "ground_state": {"method": "r²SCAN", "program": "dft", "energy_above_hull_meV_per_atom": 35}, "notes_on_the_results": {"notes": ["By their coarse meshes of k-points, the list's energies can be several meV off.", "Spins are parallel out to 4.45 Å, and opposed in all of the Fe–Fe pairs at 5.90 Å and in all at 7.39 Å. The spins form alternating (011) layers, 5.4 Å apart.", "This is the lowest state found from 15 collinear starts. The list's distances and energies, per Fe, are from rougher runs with fewer k-points, on one structure close to the final one. With the two compared states relaxed and with the full k-points, this state lies 39 meV per Fe below parallel spins. The list leaves out further states, from +43 up.", "In its magnetic order, a distortion shifts atoms by up to 0.02 Å, which is averaged out in the structure that is given."]}}